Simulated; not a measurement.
{"formula": "Zr2CS", "space_group": "P6_3/mmc", "property": "core-level binding energy in X-ray photoemission", "of": {"line": "S 2p3/2"}, "method": {"name": "HSE06 without the valence electrons' spin–orbit coupling, with a core electron lifted to the Fermi level on one atom in a supercell of 72 atoms, and the valence electrons relaxed (ΔSCF)", "program": "dft", "known_error": "In our tests without moments, this calculation in HSE06 missed 25 measured lines of B to Ti by 0.45 eV on average, mostly on the low side."}, "notes": ["The energies are the calculation's own, with no measured line to set their scale. In the supercell, the DFT code's search for a lower state of the electrons was off. Satellites, vibrations and surfaces are left out."], "values": {"binding_energy_from_the_fermi_level_eV": 162.58, "counted_from": "the Fermi level"}, "structure": {"cell": {"a": 3.427, "c": 12.2}, "sites": [["Zr", "4f", "1/3", "2/3", 0.6003], ["C", "2a", 0, 0, 0], ["S", "2c", "1/3", "2/3", 0.25]], "relaxed_in": "r²SCAN", "starting_structure": "a measured one from the Crystallography Open Database"}, "ground_state": {"method": "r²SCAN", "program": "dft", "energy_above_hull_meV_per_atom": 0, "magnetic_order": "none"}, "notes_on_the_results": {"notes": ["The same calculation in plain r²SCAN gives 164.51 eV. Part of that difference is the core's own, and alike in all of the element's crystals.", "The energies include +0.12 eV, by which a finer search of the k-points moves their zero in the ground state's own functional."]}, "run_times": {"this_property": ["HSE06 single point (8 atoms, 243 k-points): 18 s on 16 vCPUs (AMD EPYC).", "HSE06 ΔSCF core-level binding energy from a ground state and a spin-polarised core-hole run (72 atoms, 3×3×3 k-mesh): 30 min on 32 vCPUs (Intel Xeon).", "r²SCAN single point (8 atoms, 243 k-points): 6 s on 4 vCPUs (AMD EPYC).", "r²SCAN ΔSCF core-level binding energy from a ground state and a spin-polarised core-hole run (72 atoms, 3×3×3 k-mesh): 2.5 min on 16 vCPUs (AMD EPYC).", "Together these used 17 vCPU-hours."]}}